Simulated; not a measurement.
{"formula": "MgPtAu2", "space_group": "I-4m2", "property": "Mössbauer parameters", "of": {"nucleus": "197Au"}, "method": {"name": "r²SCAN", "program": "dft", "known_error": "Those of linear gold(I) were 11 to 38% too small, and those of square-planar gold(III) up to 1.9 mm/s off, most of all where the measured one is near zero."}, "notes": ["Spin–orbit coupling is left out, which can move the gradients at and beside Pt and Au. In our tests it moved some heavy elements' by next to nothing, and Bi's in Bi₂Se₃ by over half."], "values": {"sites": {"Au1": {"isomer_shift_mm_per_s": null, "quadrupole_splitting_mm_per_s": -1.72, "Vzz_1e21_V_per_m2": -16.2, "asymmetry": 0, "Vzz_axis": "along c"}, "Au2": {"isomer_shift_mm_per_s": null, "quadrupole_splitting_mm_per_s": 1.89, "Vzz_1e21_V_per_m2": 17.8, "asymmetry": 0, "Vzz_axis": "along c"}}}, "structure": {"cell": {"a": 4.038, "c": 8.112}, "sites": [["Mg", "2a", 0, 0, 0], ["Pt", "2c", 0, 0.5, 0.25], ["Au", "2b", 0, 0, 0.5], ["Au", "2d", 0, 0.5, 0.75]], "relaxed_in": "r²SCAN", "starting_structure": "a calculated one from the Alexandria database"}, "ground_state": {"method": "r²SCAN", "program": "dft", "energy_above_hull_meV_per_atom": 45, "magnetic_order": "none"}, "notes_on_the_results": {"notes": ["The parameters are for atoms at rest. Velocities are for the γ ray of 77.3 keV. The splitting has the sign of eQVzz, for the ground level's tabulated quadrupole moment Q of +547 mb (Stone, IAEA, INDC(NDS)-0833, 2021). A site's number counts its element's sites in the structure's order.", "At Au1 the isomer shift comes out as +1.37 mm/s.", "At Au2 the isomer shift comes out as +1.17 mm/s.", "By Löwdin's projections in the DFT code, Au1's d orbitals hold 9.79 electrons, and dxy + dx²−y² − (dxz + dyz)/2 − dz² is +0.02, with z along the axis of Vzz; Au2's d orbitals hold 9.75 electrons, and dxy + dx²−y² − (dxz + dyz)/2 − dz² is −0.02, with z along the axis of Vzz. These counts move charge from anions to cations, so they compare only between sites with like neighbours, and to about 0.03 electron. A positive imbalance makes Vzz more positive, but uneven p orbitals, which aren't counted, often outweigh it.", "The isomer shift is against a source in Pt, from the density at the nucleus by a straight line that is fitted to the measured shifts of 12 sites. It misses those by nearly a fifth of their range, so the shift isn't given as a value.", "The remaining notes are on the crystal's structure and ground state.", "The crystal lies 45 meV per atom above another structure of this formula, one from Alexandria in space group P4/mmm."]}, "run_times": {"this_property": ["r²SCAN single point with electric field gradients (4 atoms, 16,000 k-points): 2.1 min on 4 vCPUs (Intel Xeon).", "r²SCAN single point with electric field gradients on a coarser k-mesh as a check (4 atoms, 6,400 k-points): 87 s on 4 vCPUs (Intel Xeon).", "r²SCAN single point (4 atoms, 3,200 k-points): 25 s on 4 vCPUs (AMD EPYC).", "Together these used 16 vCPU-minutes."]}}